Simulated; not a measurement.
{"formula": "La5YSn3", "space_group": "P6_3/mcm", "property": "Mössbauer parameters", "of": {"nucleus": "119Sn"}, "method": {"name": "r²SCAN", "program": "dft", "known_error": "In our tests its isomer shifts missed 27 measured ones by 0.12 mm/s on average, and its splittings were typically a quarter off, and too large for tin(II)."}, "notes": ["The parameters are for atoms at rest. Velocities are for the γ ray of 23.87 keV. The splitting has the sign of eQVzz, for the excited level's tabulated quadrupole moment Q of −132 mb (Stone, IAEA, INDC(NDS)-0833, 2021).", "The hyperfine field rests on the calculated magnetic order, leaves out its orbital and dipolar parts, and isn't given as a value. At Sb in Pd₂MnSb it was 15% too large (Phys. Rev. C 13, OSTI 7362589).", "The isomer shift is against CaSnO₃ or SnO₂, from the density at the nucleus by a straight line that is fitted to the measured shifts of 27 sites. How well it ranks similar crystals hasn't been tested.", "Spin–orbit coupling is left out, which can move the gradients at and beside Sn. In our tests it moved some heavy elements' by next to nothing, and Bi's in Bi₂Se₃ by over half.", "The gradients are those of the magnetic state, whose order, uneven filling of the orbitals or slight distortion can give a site a gradient or an asymmetry that the structure's symmetry forbids.", "The remaining notes are on the crystal's structure and ground state.", "r²SCAN can give a metal moments that are too large, or that the real one lacks, and can choose the wrong order."], "structure": {"cell": {"a": 9.818, "c": 6.886}, "sites": [["La", "4d", "1/3", "2/3", 0], ["La", "6g", 0.3369, 0, 0.25], ["Y", "2b", 0, 0, 0], ["Sn", "6g", 0.6751, 0, 0.25]], "relaxed_in": "r²SCAN", "starting_structure": "a calculated one from the Alexandria database"}, "values": {"sites": {"Sn": {"isomer_shift_mm_per_s": 1.85, "quadrupole_splitting_mm_per_s": 0.3, "Vzz_1e21_V_per_m2": -3.58, "asymmetry": 0.15, "Vzz_axis": "at right angles to c", "contact_hyperfine_field_T": null}}}, "ground_state": {"method": "r²SCAN", "program": "dft", "energy_above_hull_meV_per_atom": 59, "magnetic_order": "ferromagnetic"}, "notes_on_the_results": {"notes": ["At Sn the calculation gives a contact hyperfine field of −3.6 T, counted as positive along the crystal's net spin moment.", "By Löwdin's projections, Sn's valence shell holds 1.38 s and 3.08 p electrons, of which the p orbital along the axis of Vzz holds 1.02 electrons, and the two across it 1.03 each on average. These counts move charge from anions to cations, so they compare only between sites with like neighbours, and to about 0.03 electron. In our tests an imbalance of under 0.2 electron followed the gradient poorly. In a few test crystals an s electron was worth about +3.6 mm/s of shift, and a p electron −0.4."]}, "run_times": {"this_property": ["r²SCAN single point with electric field gradients, 2 runs (18 atoms, spin-polarised): 82 s (175 k-points) and 2.8 min (490 k-points) on 16 vCPUs (Intel Xeon).", "r²SCAN single point (18 atoms, 175 k-points, spin-polarised): 92 s on 16 vCPUs (Intel Xeon).", "Together these used 90 vCPU-minutes."]}}